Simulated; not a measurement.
{"formula": "Mn4B2S6O25", "space_group": "P-3", "property": "surface energy and band edges", "of": {"face": "(0 0 0 1)", "termination": "Mn, with 3 O at 1.09 Å beneath it as cut"}, "method": {"name": "r²SCAN+U (U = 1.7 eV on Mn) on a slab, with HSE06 for the band edges that are marked so", "program": "dft", "known_error": "Magnets with a gap are untested, and on ten faces of other crystals ionisation energies were on average 0.8 eV too low in r²SCAN and 0.4 eV off in HSE06, and up to 1.7 and 1.1 too low. No slab in those tests had a U."}, "notes": ["The slab was started in the crystal's magnetic order, and no other was tried at the face.", "The band edges are the crystal's own, and leave out the face's states in the gap.", "The moments are sizes, for each element's outermost atoms, however deep those lie. Each is within a sphere whose radius is about 0.4 of its atom's shortest bond, so a change in that bond at the face changes the value by that alone.", "The cut isn't flat, but goes round some atoms.", "The cut breaks 10.5 Mn–O (2.25 Å) bonds per nm², for the two new faces together.", "With a U, the d or f electrons at a face may have several states, and no other was sought.", "The slab is bare and stoichiometric. A learned potential (PET-OMat) chose its cut and starting positions, from which r²SCAN+U relaxed it, with its middle held. A reconstruction may have been missed.", "The remaining notes are on the crystal's structure and ground state.", "In our tests on oxides of divalent Mn or Ni, the gap in r²SCAN with a U was mostly too narrow, by up to 1.8 eV.", "r²SCAN+U can choose the wrong magnetic order, or give one to a crystal that really has none."], "structure": {"cell": {"a": 8.132, "c": 7.786}, "sites": [["Mn", "2d", "1/3", "2/3", 0.0441], ["Mn", "2d", "1/3", "2/3", 0.4571], ["B", "2c", 0, 0, 0.1738], ["S", "6g", 0.0387, 0.345, 0.7509], ["O", "1a", 0, 0, 0], ["O", "6g", 0.0605, 0.87, 0.2535], ["O", "6g", 0.1178, 0.6109, 0.2506], ["O", "6g", 0.1502, 0.4146, 0.9082], ["O", "6g", 0.1535, 0.418, 0.5963]], "relaxed_in": "r²SCAN+U (U = 1.7 eV on Mn)", "starting_structure": "a calculated one from the Open Quantum Materials Database", "slab": {"atoms": 111, "thickness_A": 23.4, "surface_cell": {"a": 8.13, "b": 8.13, "gamma": 120.0}}}, "values": {"surface_energy_J_per_m2": 0.49, "ionisation_energy_eV": 6.09, "electron_affinity_eV": 0.65, "ionisation_energy_hse06_eV": 6.83, "electron_affinity_hse06_eV": 0.22, "gap_at_face_eV": 3.65, "filled_surface_states_above_valence_top_eV": 0.19, "empty_surface_states_below_conduction_bottom_eV": 1.6, "tensile_surface_stress_averaged_over_directions_N_per_m": -0.4, "outer_atoms_move_out_from_slab_middle_A": {"Mn": -0.71}, "moment_within_spheres_of_topmost_atoms_μB": {"Mn": 4.01}, "their_moment_within_spheres_in_the_crystal_μB": {"Mn": 4.24}}, "ground_state": {"method": "r²SCAN+U", "program": "dft", "energy_above_hull_meV_per_atom": 0, "magnetic_order": "ferrimagnetic"}, "notes_on_the_results": {"notes": ["The remaining notes are on the crystal's structure and ground state.", "Its opposed Mn moments are equal, as in an antiferromagnet, and it counts as ferrimagnetic only because no symmetry relates their sites."]}, "run_times": {"this_property": ["The learned potential PET-OMat, first guess at the structure, which DFT may not use (37 atoms): 11 s on 4 vCPUs (Intel Xeon).", "The learned potential PET-OMat, screening and relaxations of candidate slabs, 4 runs: from 2.8 min (at most 96 atoms, 1 face) to 17 min (at most 200 atoms, 9 faces) on 16 vCPUs (AMD EPYC), summing to 31 min.", "r²SCAN+U relaxation in a fixed cell, 6 runs (spin-polarised, cell with vacuum): from 21 s (74 atoms, 4 k-points, 6 steps) to 2.6 min (111 atoms, 6 k-points, 8 steps) on 16 vCPUs (AMD EPYC), summing to 7.8 min.", "r²SCAN+U single point, 13 runs (spin-polarised): from 8 s (37 atoms, 36 k-points) to 92 s (111 atoms, 9 k-points, cell with vacuum) on 16 vCPUs, summing to 8.8 min.", "r²SCAN+U single point with band energies, 4 runs (spin-polarised): from 7 s (37 atoms, 18 k-points, bands at 1 k-point) to 5.9 min (111 atoms, 9 k-points, bands at 20 k-points, cell with vacuum) on 16 vCPUs, summing to 11 min.", "r²SCAN+U single point with band energies (37 atoms, 12 k-points, bands at 1 k-point, spin-polarised): 18 s on 4 vCPUs (Intel Xeon).", "HSE06 single point with band energies (37 atoms, 12 k-points, bands at 3 k-points, spin-polarised): 2.0 min on 16 vCPUs (AMD EPYC).", "HSE06 single point, 3 runs (74 atoms, 4 k-points, spin-polarised, cell with vacuum): 1.7 to 3.0 min each on 16 vCPUs (AMD EPYC), summing to 7.1 min.", "Together these used 18 vCPU-hours.", "These runs were for 3 cuts of its faces together."]}}